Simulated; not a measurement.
{"formula": "Li4GeS4", "space_group": "Pnma", "property": "the gap and the moments in a hybrid functional", "method": {"name": "a hybrid functional, starting from the crystal as relaxed in r²SCAN", "program": "dft", "settings": {"hybrid": "r2SCAN0"}, "run_in": "r²SCAN0", "as_run": ["The DFT code calculated the crystal as relaxed in r²SCAN, with no atom moved, in r²SCAN0, which has 25% exact exchange at every range, with the rest of exchange and correlation from r²SCAN."], "in_general": "Bands and any moments are made self-consistent in the hybrid from the ground state's magnetic order, with atoms held and without spin–orbit coupling. The less a crystal screens, the more exact exchange it needs. In our tests against 125 nonmagnetic solids' measured gaps, HSE06 was mostly nearer where PBE0 gave under 5 eV, which averaged 0.5 too wide. PBE0 was nearer above. Beyond 6.5 eV both fell short. The DFT code gives the levels and the moments, and our own scripts find the band edges among them."}, "notes": ["The DFT code calculated the crystal as relaxed in r²SCAN, with no atom moved, in r²SCAN0, which has 25% exact exchange at every range, with the rest of exchange and correlation from r²SCAN."], "values": {"band_gap_by_r²SCAN0_in_eV": 4.56}, "structure": {"cell": {"a": 14.056, "b": 7.744, "c": 6.172}, "sites": [["Li", "4a", 0, 0, 0], ["Li", "4c", 0.0874, 0.25, 0.3724], ["Li", "8d", 0.1778, 0.5012, 0.8135], ["Ge", "4c", 0.4112, 0.25, 0.851], ["S", "4c", 0.0621, 0.25, 0.7684], ["S", "4c", 0.414, 0.25, 0.2091], ["S", "8d", 0.1563, 0.5141, 0.2186]], "relaxed_in": "r²SCAN", "starting_structure": "a measured one from the Crystallography Open Database"}, "notes_on_the_results": {"notes": ["Band gap (r²SCAN0): 4.56 eV, indirect, from Γ to a point near k = (0, 0, 0.33). The least direct gap is 4.62 eV, at Γ. r²SCAN's own gap is 2.97 eV, and its least direct gap is 3.04 eV. Here k is in the reciprocal axes of the conventional cell."]}, "run_times": {"this_calculation": ["r²SCAN0 single point with band energies (36 atoms, 18 k-points, bands at 7 k-points): 28 s on 32 vCPUs (AMD EPYC)."]}}